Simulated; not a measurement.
{"formula": "CdAl2S4", "space_group": "I-4", "property": "Bader charges", "method": {"name": "r²SCAN, with Bader's analysis of the density", "program": "our DFT code", "known_error": "In our tests on over 100 crystals, our DFT code's and VASP's mean charges of an element differed by 0.01 e in the median, and by about 0.3 e at most, in perchlorates, where our DFT code's match a calculation with all the electrons."}, "notes": ["A Bader charge is not an oxidation state: in a salt it's usually smaller, and in an alloy it also counts how the atoms share the space.", "Our own script averages the atoms' charges, and gives any maximum of the density on a bond between two like atoms of a non-metal or metalloid to those atoms.", "The remaining notes are on the crystal's structure and ground state.", "The gap in r²SCAN is typically 20 to 30% too narrow, by our tests."], "values": {"mean_charges_e": {"Cd": 0.96, "Al": 2.35, "S": -1.41}, "mean_basin_volumes_Å3": {"Cd": 19.9, "Al": 5.2, "S": 32.2}}, "structure": {"cell": {"a": 5.597, "c": 10.163}, "sites": [["Cd", "2a", 0, 0, 0], ["Al", "2b", 0, 0, 0.5], ["Al", "2c", 0, 0.5, 0.25], ["S", "8g", 0.2361, 0.2202, 0.6339]], "relaxed_in": "r²SCAN", "starting_structure": "a measured one from the Crystallography Open Database"}, "ground_state": {"method": "r²SCAN", "program": "our DFT code", "energy_above_hull_meV_per_atom": 0, "magnetic_order": "none"}, "notes_on_the_results": {"notes": ["The remaining notes are on the crystal's structure and ground state.", "An estimate puts this formula's other structure higher. It rests on a stored DFT result in our DFT code's r²SCAN+rVV10, shifted by a fit to the scale of our DFT code's r²SCAN. Only the shift depends on a structure that a learned potential relaxed."]}, "run_times": {"this_property": ["Our DFT code, r²SCAN single point with Bader charges (7 atoms, 245 k-points): 12 s on 4 vCPUs (AMD EPYC)."]}}